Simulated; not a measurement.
{"series": "A free film of Hf0.5Zr0.5O2 with faces that come from the fluorite cube's {111}, 5 layers of cations thick, at +3% biaxial strain, bare", "what_changes": "the phase and its face", "about": "These values are gathered from the members' own records, and the series may have further members that aren't given here. A pair of members is compared in the methods that have both. The methods disagree on it if two put it in opposite orders, each by more than any stated margin, and it's otherwise too close to tell if one is within that margin. Signs are counted likewise. A percentage is null where the mean size is within the margin. Agreement between methods doesn't show that they're right.", "quantities": [{"quantity": "the mean surface energy of its two faces, in J/m²", "methods_and_checks": ["Single points, in VASP unless another code is named, on r²SCAN+rVV10 structures that the learned potential PET-MAD searched, at 0 K with static nuclei. One-shot HSE06 is HSE06's energy and levels on r²SCAN+rVV10's orbitals, without self-consistency. r²SCAN+rVV10's bare surface energies, as means over Wulff shapes, against 17 measured on oxides, nearly all by calorimetry on powders: 28% off on average (our mark is 25%), and 7 are too large in size; the changes between them are 79% off (mark 50%), and 37 of 49 go the right way. This missed our marks. The measurements disagree too: monoclinic ZrO2 has 3.45 J/m² by its heat of solution (Radha et al., 2009), and 1.93 by that of adsorbing water (Drazin and Castro, 2015). r²SCAN+rVV10's shifts of the outer atoms, against 18 from diffraction on TiO2, Al2O3, MgO and ZnO: 64% off on average (our mark is 40%), and 12 are too large in size; 16 of 18 have the right sign. This missed our marks. A search with twice the effort, from another seed, found a lower form, by over 0.02 J/m², in 0 of 40 bare films that keep their phase. The largest gain was 0.00 J/m², or 0% of their mean surface energy. The records give the forms so found, but a film with no such start may have missed as much."], "members": [{"member": "antipolar orthorhombic (Pbca), (211)", "note": "A film that we count as having left this phase is 0.11 J/m² lower in r²SCAN+rVV10. Any faces with which it leaves its phase are passed over, so its faces needn't be those that it has at other thicknesses. It may be partway to the monoclinic (P2₁/c) phase, whose crystal, turned and evenly strained, fits its middle better than its own does: the atoms are a root-mean-square 0.26 Å off, against 0.38.", "r²SCAN+rVV10": 1.622, "r²SCAN": 1.389, "PBEsol": 1.274, "LDA": 1.457, "one-shot HSE06": 1.24}, {"member": "monoclinic (P2₁/c), (-111)", "r²SCAN+rVV10": 1.529, "r²SCAN": 1.315, "PBEsol": 1.242, "LDA": 1.446, "one-shot HSE06": 1.218}, {"member": "monoclinic (P2₁/c), (111)", "r²SCAN+rVV10": 1.727, "r²SCAN": 1.507, "PBEsol": 1.428, "LDA": 1.659, "one-shot HSE06": 1.394}, {"member": "non-polar orthorhombic (Pbcn), (111)", "note": "A film that we count as having left this phase is 0.27 J/m² lower in r²SCAN+rVV10. Any faces with which it leaves its phase are passed over, so its faces needn't be those that it has at other thicknesses.", "r²SCAN+rVV10": 1.588, "r²SCAN": 1.378, "PBEsol": 1.28, "LDA": 1.48, "one-shot HSE06": 1.26}, {"member": "polar orthorhombic (Pca2₁), (111)", "note": "Its faces have over 11 μC/cm² of uncancelled charge."}, {"member": "tetragonal (P4₂/nmc), (101)", "note": "A film that we count as having left this phase is 0.07 J/m² lower in r²SCAN+rVV10.", "r²SCAN+rVV10": 1.62, "r²SCAN": 1.383, "PBEsol": 1.311, "LDA": 1.538, "one-shot HSE06": 1.268}], "agreement": {"margin": 0.02, "all methods": {"on_each_member's_sign": {"agree": 5, "disagree": 0}, "on_each_pair's_order": {"agree": 6, "disagree": 1, "too_close_to_tell": 3}}, "r²SCAN against r²SCAN+rVV10": {"on_each_member's_sign": {"agree": 5, "disagree": 0}, "on_each_pair's_order": {"agree": 7, "disagree": 0, "too_close_to_tell": 3}, "mean_difference": -0.223, "mean_absolute_difference_as_percent_of_the_mean_size": 13.8, "mean_absolute_difference_in_changes_between_members_as_percent_of_their_mean_size": 17.0}, "PBEsol against r²SCAN+rVV10": {"on_each_member's_sign": {"agree": 5, "disagree": 0}, "on_each_pair's_order": {"agree": 8, "disagree": 0, "too_close_to_tell": 2}, "mean_difference": -0.31, "mean_absolute_difference_as_percent_of_the_mean_size": 19.2, "mean_absolute_difference_in_changes_between_members_as_percent_of_their_mean_size": 30.7}, "LDA against r²SCAN+rVV10": {"on_each_member's_sign": {"agree": 5, "disagree": 0}, "on_each_pair's_order": {"agree": 7, "disagree": 1, "too_close_to_tell": 2}, "mean_difference": -0.101, "mean_absolute_difference_as_percent_of_the_mean_size": 6.3, "mean_absolute_difference_in_changes_between_members_as_percent_of_their_mean_size": 51.2}, "one-shot HSE06 against r²SCAN+rVV10": {"on_each_member's_sign": {"agree": 5, "disagree": 0}, "on_each_pair's_order": {"agree": 7, "disagree": 0, "too_close_to_tell": 3}, "mean_difference": -0.341, "mean_absolute_difference_as_percent_of_the_mean_size": 21.1, "mean_absolute_difference_in_changes_between_members_as_percent_of_their_mean_size": 38.6}}}, {"quantity": "the film's energy over the compound's usual crystal, in meV per cation", "methods_and_checks": ["Single points, in VASP unless another code is named, on r²SCAN+rVV10 structures that the learned potential PET-MAD searched, at 0 K with static nuclei. One-shot HSE06 is HSE06's energy and levels on r²SCAN+rVV10's orbitals, without self-consistency. r²SCAN+rVV10's bare surface energies, as means over Wulff shapes, against 17 measured on oxides, nearly all by calorimetry on powders: 28% off on average (our mark is 25%), and 7 are too large in size; the changes between them are 79% off (mark 50%), and 37 of 49 go the right way. This missed our marks. The measurements disagree too: monoclinic ZrO2 has 3.45 J/m² by its heat of solution (Radha et al., 2009), and 1.93 by that of adsorbing water (Drazin and Castro, 2015). r²SCAN+rVV10's shifts of the outer atoms, against 18 from diffraction on TiO2, Al2O3, MgO and ZnO: 64% off on average (our mark is 40%), and 12 are too large in size; 16 of 18 have the right sign. This missed our marks. A search with twice the effort, from another seed, found a lower form, by over 0.02 J/m², in 0 of 40 bare films that keep their phase. The largest gain was 0.00 J/m², or 0% of their mean surface energy. The records give the forms so found, but a film with no such start may have missed as much."], "members": [{"member": "antipolar orthorhombic (Pbca), (211)", "note": "A film that we count as having left this phase is 0.11 J/m² lower in r²SCAN+rVV10. Any faces with which it leaves its phase are passed over, so its faces needn't be those that it has at other thicknesses. It may be partway to the monoclinic (P2₁/c) phase, whose crystal, turned and evenly strained, fits its middle better than its own does: the atoms are a root-mean-square 0.26 Å off, against 0.38.", "r²SCAN+rVV10": 577.4, "r²SCAN": 515.8, "PBEsol": 493.7, "LDA": 569.5, "one-shot HSE06": 496.2}, {"member": "monoclinic (P2₁/c), (-111)", "r²SCAN+rVV10": 518.5, "r²SCAN": 443.1, "PBEsol": 438.0, "LDA": 536.5, "one-shot HSE06": 423.2}, {"member": "monoclinic (P2₁/c), (111)", "r²SCAN+rVV10": 620.2, "r²SCAN": 536.5, "PBEsol": 520.4, "LDA": 627.2, "one-shot HSE06": 505.7}, {"member": "non-polar orthorhombic (Pbcn), (111)", "note": "A film that we count as having left this phase is 0.27 J/m² lower in r²SCAN+rVV10. Any faces with which it leaves its phase are passed over, so its faces needn't be those that it has at other thicknesses.", "r²SCAN+rVV10": 702.4, "r²SCAN": 601.3, "PBEsol": 616.6, "LDA": 759.0, "one-shot HSE06": 548.3}, {"member": "polar orthorhombic (Pca2₁), (111)", "note": "Its faces have over 11 μC/cm² of uncancelled charge.", "r²SCAN+rVV10": 601.9, "r²SCAN": 538.6, "PBEsol": 524.9, "LDA": 602.6, "one-shot HSE06": 522.1}, {"member": "tetragonal (P4₂/nmc), (101)", "note": "A film that we count as having left this phase is 0.07 J/m² lower in r²SCAN+rVV10.", "r²SCAN+rVV10": 618.8, "r²SCAN": 557.4, "PBEsol": 539.7, "LDA": 613.5, "one-shot HSE06": 540.7}], "agreement": {"margin": 3.0, "all methods": {"on_each_member's_sign": {"agree": 6, "disagree": 0}, "on_each_pair's_order": {"agree": 13, "disagree": 2}}, "r²SCAN against r²SCAN+rVV10": {"on_each_member's_sign": {"agree": 6, "disagree": 0}, "on_each_pair's_order": {"agree": 13, "disagree": 0, "too_close_to_tell": 2}, "mean_difference": -74.4, "mean_absolute_difference_as_percent_of_the_mean_size": 12.3, "mean_absolute_difference_in_changes_between_members_as_percent_of_their_mean_size": 26.0}, "PBEsol against r²SCAN+rVV10": {"on_each_member's_sign": {"agree": 6, "disagree": 0}, "on_each_pair's_order": {"agree": 13, "disagree": 1, "too_close_to_tell": 1}, "mean_difference": -84.3, "mean_absolute_difference_as_percent_of_the_mean_size": 13.9, "mean_absolute_difference_in_changes_between_members_as_percent_of_their_mean_size": 12.9}, "LDA against r²SCAN+rVV10": {"on_each_member's_sign": {"agree": 6, "disagree": 0}, "on_each_pair's_order": {"agree": 14, "disagree": 0, "too_close_to_tell": 1}, "mean_difference": 11.5, "mean_absolute_difference_as_percent_of_the_mean_size": 2.6, "mean_absolute_difference_in_changes_between_members_as_percent_of_their_mean_size": 37.4}, "one-shot HSE06 against r²SCAN+rVV10": {"on_each_member's_sign": {"agree": 6, "disagree": 0}, "on_each_pair's_order": {"agree": 13, "disagree": 1, "too_close_to_tell": 1}, "mean_difference": -100.0, "mean_absolute_difference_as_percent_of_the_mean_size": 16.6, "mean_absolute_difference_in_changes_between_members_as_percent_of_their_mean_size": 46.8}}}, {"quantity": "the film's gap, in eV", "methods_and_checks": ["Single points, in VASP unless another code is named, on r²SCAN+rVV10 structures that the learned potential PET-MAD searched, at 0 K with static nuclei. One-shot HSE06 is HSE06's energy and levels on r²SCAN+rVV10's orbitals, without self-consistency. The crystals' ionisation energies in HSE06, one-shot or self-consistent, against 9 from photoemission on oxides and GaN: 7% off on average (our mark is 10%), and 3 are too large in size; the changes between them are 71% off (mark 50%), and 24 of 27 go the right way. This missed our marks. A search with twice the effort, from another seed, found a lower form, by over 0.02 J/m², in 0 of 40 bare films that keep their phase. The largest gain was 0.00 J/m², or 0% of their mean surface energy. The records give the forms so found, but a film with no such start may have missed as much. One-shot gaps are wider than self-consistent ones by 10% in TiO2, 32% in CeO2, and within 5% of them in our other compounds that had both."], "members": [{"member": "antipolar orthorhombic (Pbca), (211)", "note": "A film that we count as having left this phase is 0.11 J/m² lower in r²SCAN+rVV10. Any faces with which it leaves its phase are passed over, so its faces needn't be those that it has at other thicknesses. It may be partway to the monoclinic (P2₁/c) phase, whose crystal, turned and evenly strained, fits its middle better than its own does: the atoms are a root-mean-square 0.26 Å off, against 0.38.", "r²SCAN+rVV10": 4.34, "one-shot HSE06": 5.57}, {"member": "monoclinic (P2₁/c), (-111)", "r²SCAN+rVV10": 4.05, "one-shot HSE06": 5.25}, {"member": "monoclinic (P2₁/c), (111)", "r²SCAN+rVV10": 4.23, "one-shot HSE06": 5.44}, {"member": "non-polar orthorhombic (Pbcn), (111)", "note": "A film that we count as having left this phase is 0.27 J/m² lower in r²SCAN+rVV10. Any faces with which it leaves its phase are passed over, so its faces needn't be those that it has at other thicknesses.", "r²SCAN+rVV10": 4.13, "one-shot HSE06": 5.34}, {"member": "polar orthorhombic (Pca2₁), (111)", "note": "Its faces have over 11 μC/cm² of uncancelled charge.", "r²SCAN+rVV10": 3.75, "one-shot HSE06": 4.95}, {"member": "tetragonal (P4₂/nmc), (101)", "note": "A film that we count as having left this phase is 0.07 J/m² lower in r²SCAN+rVV10.", "r²SCAN+rVV10": 4.21, "one-shot HSE06": 5.42}], "agreement": {"margin": 0.05, "one-shot HSE06 against r²SCAN+rVV10": {"on_each_member's_sign": {"agree": 6, "disagree": 0}, "on_each_pair's_order": {"agree": 14, "disagree": 0, "too_close_to_tell": 1}, "mean_difference": 1.21, "mean_absolute_difference_as_percent_of_the_mean_size": 29.4, "mean_absolute_difference_in_changes_between_members_as_percent_of_their_mean_size": 5.0}}}, {"quantity": "the crystal's ionisation energy through the film's faces, as their mean, in eV", "methods_and_checks": ["Single points, in VASP unless another code is named, on r²SCAN+rVV10 structures that the learned potential PET-MAD searched, at 0 K with static nuclei. One-shot HSE06 is HSE06's energy and levels on r²SCAN+rVV10's orbitals, without self-consistency. The crystals' ionisation energies in HSE06, one-shot or self-consistent, against 9 from photoemission on oxides and GaN: 7% off on average (our mark is 10%), and 3 are too large in size; the changes between them are 71% off (mark 50%), and 24 of 27 go the right way. This missed our marks. A search with twice the effort, from another seed, found a lower form, by over 0.02 J/m², in 0 of 40 bare films that keep their phase. The largest gain was 0.00 J/m², or 0% of their mean surface energy. The records give the forms so found, but a film with no such start may have missed as much. One-shot gaps are wider than self-consistent ones by 10% in TiO2, 32% in CeO2, and within 5% of them in our other compounds that had both."], "members": [{"member": "antipolar orthorhombic (Pbca), (211)", "note": "A film that we count as having left this phase is 0.11 J/m² lower in r²SCAN+rVV10. Any faces with which it leaves its phase are passed over, so its faces needn't be those that it has at other thicknesses. It may be partway to the monoclinic (P2₁/c) phase, whose crystal, turned and evenly strained, fits its middle better than its own does: the atoms are a root-mean-square 0.26 Å off, against 0.38.", "r²SCAN+rVV10": 6.87, "one-shot HSE06": 7.61}, {"member": "monoclinic (P2₁/c), (-111)", "r²SCAN+rVV10": 7.03, "one-shot HSE06": 7.75}, {"member": "monoclinic (P2₁/c), (111)", "r²SCAN+rVV10": 7.07, "one-shot HSE06": 7.8}, {"member": "non-polar orthorhombic (Pbcn), (111)", "note": "A film that we count as having left this phase is 0.27 J/m² lower in r²SCAN+rVV10. Any faces with which it leaves its phase are passed over, so its faces needn't be those that it has at other thicknesses.", "r²SCAN+rVV10": 7.46, "one-shot HSE06": 8.21}, {"member": "polar orthorhombic (Pca2₁), (111)", "note": "Its faces have over 11 μC/cm² of uncancelled charge."}, {"member": "tetragonal (P4₂/nmc), (101)", "note": "A film that we count as having left this phase is 0.07 J/m² lower in r²SCAN+rVV10.", "r²SCAN+rVV10": 7.42, "one-shot HSE06": 8.12}], "agreement": {"margin": 0.05, "one-shot HSE06 against r²SCAN+rVV10": {"on_each_member's_sign": {"agree": 5, "disagree": 0}, "on_each_pair's_order": {"agree": 8, "disagree": 0, "too_close_to_tell": 2}, "mean_difference": 0.728, "mean_absolute_difference_as_percent_of_the_mean_size": 10.2, "mean_absolute_difference_in_changes_between_members_as_percent_of_their_mean_size": 7.6}}}, {"quantity": "the mean surface stress, in N/m", "methods_and_checks": ["Single points, in VASP unless another code is named, on r²SCAN+rVV10 structures that the learned potential PET-MAD searched, at 0 K with static nuclei. One-shot HSE06 is HSE06's energy and levels on r²SCAN+rVV10's orbitals, without self-consistency. It hasn't been checked against measurements. A search with twice the effort, from another seed, found a lower form, by over 0.02 J/m², in 0 of 40 bare films that keep their phase. The largest gain was 0.00 J/m², or 0% of their mean surface energy. The records give the forms so found, but a film with no such start may have missed as much."], "members": [{"member": "antipolar orthorhombic (Pbca), (211)", "note": "A film that we count as having left this phase is 0.11 J/m² lower in r²SCAN+rVV10. Any faces with which it leaves its phase are passed over, so its faces needn't be those that it has at other thicknesses. It may be partway to the monoclinic (P2₁/c) phase, whose crystal, turned and evenly strained, fits its middle better than its own does: the atoms are a root-mean-square 0.26 Å off, against 0.38.", "r²SCAN+rVV10": -2.08}, {"member": "monoclinic (P2₁/c), (-111)", "r²SCAN+rVV10": 3.28}, {"member": "monoclinic (P2₁/c), (111)", "r²SCAN+rVV10": 2.54}, {"member": "non-polar orthorhombic (Pbcn), (111)", "note": "A film that we count as having left this phase is 0.27 J/m² lower in r²SCAN+rVV10. Any faces with which it leaves its phase are passed over, so its faces needn't be those that it has at other thicknesses.", "r²SCAN+rVV10": 0.91}, {"member": "polar orthorhombic (Pca2₁), (111)", "note": "Its faces have over 11 μC/cm² of uncancelled charge."}, {"member": "tetragonal (P4₂/nmc), (101)", "note": "A film that we count as having left this phase is 0.07 J/m² lower in r²SCAN+rVV10.", "r²SCAN+rVV10": 2.34}]}, {"quantity": "the vacuum's level beside the polarisation's negative face, over that beside its positive one, in eV", "methods_and_checks": ["Single points, in VASP unless another code is named, on r²SCAN+rVV10 structures that the learned potential PET-MAD searched, at 0 K with static nuclei. One-shot HSE06 is HSE06's energy and levels on r²SCAN+rVV10's orbitals, without self-consistency. It hasn't been checked against measurements. A search with twice the effort, from another seed, found a lower form, by over 0.02 J/m², in 0 of 40 bare films that keep their phase. The largest gain was 0.00 J/m², or 0% of their mean surface energy. The records give the forms so found, but a film with no such start may have missed as much."], "members": [{"member": "non-polar orthorhombic (Pbcn), (111)", "note": "A film that we count as having left this phase is 0.27 J/m² lower in r²SCAN+rVV10. Any faces with which it leaves its phase are passed over, so its faces needn't be those that it has at other thicknesses.", "r²SCAN+rVV10": 0.09, "r²SCAN": 0.09, "PBEsol": 0.08, "LDA": 0.08}, {"member": "polar orthorhombic (Pca2₁), (111)", "note": "Its faces have over 11 μC/cm² of uncancelled charge.", "r²SCAN+rVV10": 0.53, "r²SCAN": 0.53, "PBEsol": 0.47, "LDA": 0.47}, {"member": "tetragonal (P4₂/nmc), (101)", "note": "A film that we count as having left this phase is 0.07 J/m² lower in r²SCAN+rVV10.", "r²SCAN+rVV10": 0.11, "r²SCAN": 0.11, "PBEsol": 0.1, "LDA": 0.11}], "agreement": {"margin": 0.05, "all methods": {"on_each_member's_sign": {"agree": 3, "disagree": 0}, "on_each_pair's_order": {"agree": 2, "disagree": 0, "too_close_to_tell": 1}}, "r²SCAN against r²SCAN+rVV10": {"on_each_member's_sign": {"agree": 3, "disagree": 0}, "on_each_pair's_order": {"agree": 2, "disagree": 0, "too_close_to_tell": 1}, "mean_difference": 0.0, "mean_absolute_difference_as_percent_of_the_mean_size": 0.0, "mean_absolute_difference_in_changes_between_members_as_percent_of_their_mean_size": 0.0}, "PBEsol against r²SCAN+rVV10": {"on_each_member's_sign": {"agree": 3, "disagree": 0}, "on_each_pair's_order": {"agree": 2, "disagree": 0, "too_close_to_tell": 1}, "mean_difference": -0.0267, "mean_absolute_difference_as_percent_of_the_mean_size": 11.0, "mean_absolute_difference_in_changes_between_members_as_percent_of_their_mean_size": 11.4}, "LDA against r²SCAN+rVV10": {"on_each_member's_sign": {"agree": 3, "disagree": 0}, "on_each_pair's_order": {"agree": 2, "disagree": 0, "too_close_to_tell": 1}, "mean_difference": -0.0233, "mean_absolute_difference_as_percent_of_the_mean_size": 9.6, "mean_absolute_difference_in_changes_between_members_as_percent_of_their_mean_size": 13.6}}}]}